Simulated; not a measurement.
{"material": "Au2InGa2", "structure_type": "space group P6_3/mmc", "space_group": "P6_3/mmc (194)", "method": "Plane-wave PAW DFT, on a perfect, fully ordered crystal. r²SCAN, PBEsol and RPBE each relaxed it at 0 K within its space group, and searched its primitive cell for a lower electronic or magnetic state. Each keeps its own lattice. The main method is r²SCAN, whose lattice and moments any further method takes, with no such search. Spin–orbit coupling is left out unless it's named. The linearised Boltzmann equation was solved with harmonic phonons and their couplings from density-functional perturbation theory. It leaves out thermal expansion, anharmonicity, defects, and scattering by other electrons or by spins. A mean resistivity is that of the mean conductivity. A mean free path is the Fermi surface's ρλ over the resistivity, unless it's weighted by the current.", "lab_check": "This method missed its lab check. At room temperature the main method differed from the measured phonon-limited resistivities of 10 compounds by a factor of 1.6 on average (7 too low). Studies of one compound can differ by 70%. It differed from 16 less certain values, most of which include defects' resistance, by a factor of 1.9 on average (15 too low).", "conventional_cell_by_method": {"r²SCAN": {"a_A": 4.2217, "c_A": 13.0581}, "PBEsol": {"a_A": 4.2113, "c_A": 12.9531}, "RPBE": {"a_A": 4.374, "c_A": 13.2251}}, "primitive_cell_in_r²SCAN": {"vectors_A": [[4.2217, 0.0, 0.0], [-2.1109, 3.6561, 0.0], [0.0, 0.0, 13.0581]], "fractional_sites": [["Au", 0.3333, 0.6667, 0.1378], ["Au", 0.6667, 0.3333, 0.6378], ["Au", 0.6667, 0.3333, 0.8622], ["Au", 0.3333, 0.6667, 0.3622], ["In", 0.0, 0.0, 0.25], ["In", 0.0, 0.0, 0.75], ["Ga", 0.3333, 0.6667, 0.5627], ["Ga", 0.6667, 0.3333, 0.0627], ["Ga", 0.6667, 0.3333, 0.4373], ["Ga", 0.3333, 0.6667, 0.9373]]}, "by_method": {"r²SCAN": {"resistivity_uohm_cm": {"295 K": {"along a": 9.45, "along c": 21.7, "mean": 11.6}, "373 K": {"along a": 12.1, "along c": 27.6, "mean": 14.9}, "673 K": {"along a": 21.9, "along c": 49.1, "mean": 26.9}}, "at_295_K": {"mean_free_path_nm": {"along a": 10.9, "along c": 8.94}, "current_weighted_mean_free_path_nm": {"along a": 11.7, "along c": 10.4}}, "on_the_0_K_Fermi_surface": {"electron_phonon_coupling": 0.46, "transport_coupling": {"along a": 0.424, "along c": 0.465}, "log_mean_phonon_meV": 8.93, "squared_plasma_energy_eV2": {"along a": 52.7, "along c": 24.9}}}, "PBEsol": {"resistivity_uohm_cm": {"295 K": {"along a": 10.2, "along c": 22.3, "mean": 12.4}, "373 K": {"along a": 12.9, "along c": 28.1, "mean": 15.7}, "673 K": {"along a": 22.7, "along c": 48.5, "mean": 27.6}}, "at_295_K": {"mean_free_path_nm": {"along a": 10.1, "along c": 7.94}, "current_weighted_mean_free_path_nm": {"along a": 10.9, "along c": 9.5}}, "on_the_0_K_Fermi_surface": {"electron_phonon_coupling": 0.479, "transport_coupling": {"along a": 0.445, "along c": 0.48}, "log_mean_phonon_meV": 8.77, "squared_plasma_energy_eV2": {"along a": 50.4, "along c": 24.3}}}, "RPBE": {"resistivity_uohm_cm": {"295 K": {"along a": 15.4, "along c": 27.8, "mean": 18.1}, "373 K": {"along a": 19.6, "along c": 35.5, "mean": 23.0}, "673 K": {"along a": 34.5, "along c": 63.5, "mean": 40.7}}, "at_295_K": {"mean_free_path_nm": {"along a": 7.11, "along c": 5.42}, "current_weighted_mean_free_path_nm": {"along a": 7.52, "along c": 6.34}}, "on_the_0_K_Fermi_surface": {"electron_phonon_coupling": 0.619, "transport_coupling": {"along a": 0.573, "along c": 0.613}, "log_mean_phonon_meV": 7.73, "squared_plasma_energy_eV2": {"along a": 44.0, "along c": 26.1}}}, "r²SCAN with spin–orbit coupling": {"resistivity_uohm_cm": {"295 K": {"along a": 10.2, "along c": 26.0, "mean": 12.8}, "373 K": {"along a": 13.0, "along c": 33.1, "mean": 16.3}, "673 K": {"along a": 23.4, "along c": 59.2, "mean": 29.3}}, "at_295_K": {"mean_free_path_nm": {"along a": 10.3, "along c": 8.63}, "current_weighted_mean_free_path_nm": {"along a": 11.0, "along c": 9.87}}, "on_the_0_K_Fermi_surface": {"electron_phonon_coupling": 0.454, "transport_coupling": {"along a": 0.425, "along c": 0.46}, "log_mean_phonon_meV": 9.3, "squared_plasma_energy_eV2": {"along a": 48.6, "along c": 20.5}}}}, "mean_resistivity_at_295_K": {"range_across_methods_as_percent_of_their_mean": 47.0, "over_copper's_in_the_same_functional": {"r²SCAN": 7.02, "PBEsol": 7.66, "RPBE": 9.71, "r²SCAN with spin–orbit coupling": 7.7}}, "convergence_in_r²SCAN_at_295_K": {"meshes": {"electrons": [16, 16, 5], "phonons": [4, 4, 1], "scattering": [16, 16, 8]}, "compared_with": "only a scattering mesh of half the divisions", "largest_change_of_the_resistivity_along_an_axis_percent": 0.2}, "run_times": ["r²SCAN relaxation of the crystal, with a search for lower electronic states, in the DFT code (10 atoms): 94 s on 32 vCPUs (AMD EPYC).", "PBEsol relaxation of the crystal, with a search for lower electronic states, in the DFT code (10 atoms): 67 s on 32 vCPUs (AMD EPYC).", "RPBE relaxation of the crystal, with a search for lower electronic states, in the DFT code (10 atoms): 66 s on 32 vCPUs (AMD EPYC 9755).", "r²SCAN phonons and phonon-limited resistivity, in the DFT code (10 atoms): 2,524 s on 32 vCPUs (AMD EPYC 9755).", "PBEsol phonons and phonon-limited resistivity, in the DFT code, 2 runs (10 atoms): 70 to 129 s each on one H100.", "RPBE phonons and phonon-limited resistivity, in the DFT code, 2 runs (10 atoms): 818 to 1,283 s each on 32 vCPUs (AMD EPYC).", "r²SCAN with spin–orbit coupling phonons and phonon-limited resistivity, in the DFT code, 2 runs (10 atoms): 350 to 360 s each on one H100.", "r²SCAN phonons and phonon-limited resistivity, in the DFT code (10 atoms): 109 s on one H100."]}